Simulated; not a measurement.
{"formula": "Y4Al2O9", "space_group": "P2_1/c", "property": "point defect", "of": {"defect": "Al vacancy", "site": ["Al", "4e", 0.0883, 0.6801, 0.3842]}, "method": {"name": "r²SCAN supercell at one k-point, searched from several starting structures in PBEsol, corrected for its size, and set against HSE06's band edges", "program": "VASP 6.6.1, with our DFT code for the band edges and the permittivity, and pydefect 0.10.1 for the correction", "known_error": "This sort of defect wasn't checked systematically, but donors' levels deeper than 0.1 eV were 0.4 eV from measured ones on average, and anion vacancies' 0.6 eV; formation energies were 0.5 eV off for Schottky and Frenkel pairs, nearly all in halides, and a like calculation of neutral oxygen vacancies was 0.8 eV off."}, "notes": ["At a charge of −1 or above, the vacancy's holes can bond the anions around it in many ways. So further starting structures brought those anions together, or moved one towards the empty site. The most promising new structures, if any, were also relaxed in r²SCAN, and count where it finds them clearly lower. A still lower one isn't ruled out.", "The remaining notes are on the crystal's structure and ground state.", "The gap in r²SCAN is typically 20 to 30% too narrow, by our tests."], "caution": "Some of these results are doubtful; see the notes after them.", "values": {"host_band_gap_eV": 6.13, "stable_charges": [3, 2, 1, 0, -1, -2, -3], "transition_levels": [{"charges": "+3/+2", "above_valence_band_eV": 0.57, "below_conduction_band_eV": 5.56}, {"charges": "+2/+1", "above_valence_band_eV": 1.3, "below_conduction_band_eV": 4.82}, {"charges": "+1/0", "above_valence_band_eV": 1.72, "below_conduction_band_eV": 4.41}, {"charges": "0/-1", "above_valence_band_eV": 2.25, "below_conduction_band_eV": 3.88}, {"charges": "-1/-2", "above_valence_band_eV": 2.52, "below_conduction_band_eV": 3.61}, {"charges": "-2/-3", "above_valence_band_eV": 2.76, "below_conduction_band_eV": 3.37}], "formation_energy_with_fermi_level_at_valence_band_top_eV": {"+3": 0.96, "+2": 1.53, "+1": 2.84, "0": 4.55, "-1": 6.8, "-2": 9.31, "-3": 12.07}, "formation_energy_with_fermi_level_in_mid_gap_eV": 2.88, "growth_for_these_energies": {"favours_the_defect": "most", "chemical_potentials_from_elements_at_0_K_eV": {"Al": -6.86}, "in_equilibrium_with": ["the phases into which the crystal would decompose, in its place", "O₂ gas at 1000 K and 1 bar", "solid Y₂O₃ from the Materials Project", "solid YAlO₃ from the Materials Project"]}, "opposite_growth": {"chemical_potentials_from_elements_at_0_K_eV": {"Al": -0.19}, "in_equilibrium_with": ["the phases into which the crystal would decompose, in its place", "solid Y₂O₃ from the Materials Project", "solid YAlO₃ from the Materials Project", "solid YAl₂ from the Materials Project"], "adds_to_formation_energy_eV": 6.67}, "unpaired_electrons": {"+3": 0, "+2": 1, "+1": 0, "0": 1, "-1": 0, "-2": 1, "-3": 0}, "capture_of_a_carrier": {"charge_before": -2, "captures": "electron", "zero_phonon_line_eV": 3.37, "relaxation_energy_eV": 1.43, "mean_phonon_energy_meV": 56, "huang_rhys_factor": 25.7, "classical_barrier_to_nonradiative_capture_eV": 0.66, "emission_peak_if_radiative_eV": 1.94, "emission_width_at_300_K_eV": 0.75}}, "structure": {"cell": {"a": 7.347, "b": 10.415, "c": 11.135, "beta": 108.35}, "sites": [["Y", "4e", 0.0852, 0.117, 0.4117], ["Y", "4e", 0.2321, 0.6118, 0.7131], ["Y", "4e", 0.2764, 0.0941, 0.8051], ["Y", "4e", 0.4092, 0.6326, 0.0587], ["Al", "4e", 0.0883, 0.6801, 0.3842], ["Al", "4e", 0.4551, 0.1748, 0.1243], ["O", "4e", 0.0258, 0.5244, 0.3293], ["O", "4e", 0.0332, 0.2286, 0.7477], ["O", "4e", 0.1134, 0.7366, 0.5366], ["O", "4e", 0.1891, 0.0033, 0.6064], ["O", "4e", 0.3185, 0.7228, 0.3824], ["O", "4e", 0.3218, 0.2366, 0.9779], ["O", "4e", 0.3334, 0.0002, 0.3911], ["O", "4e", 0.4329, 0.0104, 0.1414], ["O", "4e", 0.4759, 0.2418, 0.7659]], "relaxed_in": "r²SCAN", "starting_structure": "a calculated one from the Materials Project"}, "ground_state": {"method": "r²SCAN", "program": "our DFT code", "energy_above_hull_meV_per_atom": 22, "magnetic_order": "none"}, "notes_on_the_results": {"notes": ["Charges from +3 to −3 were calculated, in a supercell of 120 atoms whose images lie 11.2 Å apart. There, at one mean-value k-point, away from Γ, VASP relaxed 56 defect structures with PBEsol, and then, with r²SCAN, the best at each charge that the defect held. A relaxation stops, often at its first step in the second functional, once it is predicted to gain under 4 meV more in the first or 8 meV in the second, and that gain is counted. One that runs out of steps may have up to 50 meV left. The size correction (after Kumagai and Oba) uses a static permittivity of 12.4 to 14.3 by axis. Of two sites it is on the one that is lowest at a charge of −3, by 0.49 eV in PBEsol. Its other charges were started only there, and on another site its levels may differ.", "Aligned by the mean electrostatic potential, HSE06's valence-band top lies 0.77 eV below r²SCAN's, and its conduction-band bottom 0.21 eV above r²SCAN's, whose gap is 5.14 eV with the supercell's settings. Unless it is said below, a deep level stays put while those edges move, so its depth changes by that edge's shift.", "At a charge of −3, its 4 nearest O (at first 1.75 Å away) move by 0.2 to 0.4 Å outwards. At a charge of −2, with one unpaired electron and 67% of the atoms' spin on one O, its 4 nearest O (at first 1.75 Å away) move by up to 0.4 Å outwards. At a charge of −1, one O atom nearby moves 3.3 Å, into the empty site, and then has 1 O at 1.48 Å. At a charge of 0, with one unpaired electron and 58% of the atoms' spin on one O, one O atom nearby moves 1.1 Å towards the site, and then has 1 O at 1.39 Å. At a charge of +1, one O atom nearby moves 2.1 Å, into the empty site, and then has 2 O at 1.48 Å.", "These energies put the crystal 22 meV per atom above its competing phases of other formulas, which is within the functional's error, so it is taken as level with them, which narrows the chemical potentials' range or fixes them.", "At a charge of −2 the defect can capture an electron from the conduction-band bottom, which frees 3.37 eV. The atoms then move, by 3.1 amu^½ Å in mass-weighted distance, and give 1.43 eV to phonons, so the emission peaks at 1.94 eV. Of that relaxation, 0.35 eV is the correction for the cell's size, mostly for the ions' polarisation beyond it. The motion and its forces are only those within the cell. By the forces that set off that motion, the phonons' mean energy is 56 meV, and so the Huang–Rhys factor is 26. That makes the band 0.66 eV wide at half its height in the cold, and 0.75 eV at 300 K. The two states' parabolas cross 0.66 eV up, which is the classical barrier to capture without light. Any error in HSE06's gap passes into these energies. Stiff modes rule the phonons' mean energy, so the Huang–Rhys factor is a lower bound. The electron is taken from its band's edge, though by this method it first traps itself in this crystal, by perhaps 0.42 eV, which would lower the zero-phonon line by as much. In our tests in GaN, this method's emission peaks were 0.15 to 0.9 eV too low.", "O₂ is taken as no richer than at 1000 K and 1 bar, and all else is at 0 K. With the Fermi level less than 2.10 eV below the conduction-band bottom its energy is below zero, so it would form until it had pushed the Fermi level back.", "The size correction reaches 1.5 eV, so the energy at a charge of −3 is less sure. The level (+3/+2) lies inside r²SCAN's own valence band, and would leave the gap if it moved with that edge to HSE06's. By this method, the last hole at a charge of +3 is bound hardly more deeply, if at all, than one that traps itself in the perfect crystal, which gains 0.97 eV with its self-interaction avoided. So it may belong or pass to the host, and that charge may not be stable. The charge −2 is stable by only 0.12 eV, which is within this method's error, so it may not be stable at all. Its structure at a charge of +3 and +2 isn't described here, and may differ by bonds that are broken or made. Only the nearest neighbours are listed, so longer bonds may be left out. HSE06 often makes so wide a gap too narrow, by a few tenths of an eV or, in the widest, by over 2 eV, so levels may lie further from one edge or both than is given, and one just inside the true gap may be missed. The edges' error also passes into the formation energies of charged states, and of those with a shallow or localised carrier.", "Another form of this crystal is 2 meV per atom lower, so this one may be unstable to a distortion that this supercell can't hold."]}, "run_times": {"this_property": ["Our DFT code, r²SCAN single point (60 atoms, 12 k-points): 17 s on 16 vCPUs (AMD EPYC).", "Our DFT code, HSE06 single point with band energies (60 atoms, 6 k-points, bands at 1 k-point): 2.3 min on 32 vCPUs (AMD EPYC).", "Our DFT code, r²SCAN single point with band energies (60 atoms, 36 k-points, bands at 4 k-points): 21 s on 16 vCPUs (AMD EPYC).", "Our DFT code, r²SCAN DFPT Γ-point phonons, permittivity and Born charges with their ground state (60 atoms, 12 k-points, further k-points of its own for the field's response): 6.9 min on 16 vCPUs (AMD EPYC).", "pydefect, finite-size charge corrections, 67 runs: 2 to 3 s each on 4 vCPUs, summing to 2.6 min.", "Its runs, timed or not, include those on the perfect crystal, and any on an element, but not those behind its hull of competing phases."]}}